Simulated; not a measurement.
{"formula": "Ca2PdP3", "space_group": "Fmmm", "property": "plasma frequency and Fermi velocity", "method": {"name": "r²SCAN", "program": "The DFT code and BoltzTraP2 26.3.1", "known_error": "In our tests on 28 metals, its plasma frequencies missed the measured ones by 13% in the median and were mostly too high, most of all in the magnets Fe and FeSn, at 1.7 and 2.6 times the measured."}, "notes": ["BoltzTraP2 interpolated the bands from 175 irreducible k-points. The sums over the Fermi surface are at 300 K, without spin–orbit coupling. The plasma frequency is Drude's, unscreened. All electrons are taken to have one mean free path λ, which isn't calculated. Correlations that make electrons heavier are left out."], "values": {"plasma_frequency_eV": 3.39, "rms_fermi_velocity_1e5_m_per_s": 4.97, "resistivity_times_mean_free_path_1e-16_ohm_m2": 24.6, "lowest_plasma_frequency_eV": 1.7, "highest_plasma_frequency_eV": 5.31, "resistivity_times_mean_free_path_along_best_axis_1e-16_ohm_m2": 10.9, "resistivity_times_mean_free_path_along_worst_axis_1e-16_ohm_m2": 80.0}, "structure": {"cell": {"a": 8.266, "b": 8.778, "c": 13.16}, "sites": [["Ca", "8f", 0.25, 0.25, 0.25], ["Ca", "8g", 0.2453, 0, 0], ["Pd", "8i", 0, 0, 0.3244], ["P", "8i", 0, 0, 0.147], ["P", "16m", 0, 0.2276, 0.4171]], "relaxed_in": "r²SCAN", "starting_structure": "a calculated one from the Alexandria database"}, "ground_state": {"method": "r²SCAN", "program": "dft", "energy_above_hull_meV_per_atom": 115, "magnetic_order": "none"}, "notes_on_the_results": {"notes": ["The plasma frequency is 5.31 eV along b, 1.84 along c and 1.70 along a, with a root mean square of 3.39. On their own k-mesh, these sums have 0.35 states per eV and atom at the Fermi level.", "The resistivity times λ is 10.9 × 10⁻¹⁶ Ω m² along b, 57.5 along c and 80.0 along a, with a harmonic mean of 24.6.", "The remaining notes are on the crystal's structure and ground state.", "Another structure of this formula, one built by analogy with a form of Ba₂PdP₃, in space group P2_1/c, lies 56 meV per atom below the crystal."]}, "run_times": {"this_property": ["r²SCAN single point with band energies, 3 runs (12 atoms, 180 k-points): from 17 s (bands at 71 k-points) to 43 s (bands at 320 k-points) on 16 vCPUs (Intel Xeon), summing to 85 s.", "BoltzTraP2, band interpolation and Boltzmann transport, 2 runs (12 atoms, 4 bands): 2 s (71 irreducible k-points) and 3 s (175 irreducible k-points) on 4 vCPUs (AMD EPYC).", "Together these used 23 vCPU-minutes."]}}